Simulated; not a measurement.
{"formula": "Ce3PuO8", "space_group": "R-3m", "property": "Bader charges", "method": {"name": "r²SCAN+U (U = 1 eV on Ce and 1 eV on Pu), with Bader's analysis of the density", "program": "our DFT code", "known_error": "In our tests on over 100 crystals, our DFT code's and VASP's mean charges of an element differed by 0.01 e in the median, and by about 0.3 e at most, in perchlorates, where our DFT code's match a calculation with all the electrons."}, "notes": ["A Bader charge is not an oxidation state: in a salt it's usually smaller, and in an alloy it also counts how the atoms share the space.", "Our own script averages the atoms' charges, and gives any maximum of the density on a bond between two like atoms of a non-metal or metalloid to those atoms.", "The values leave out spin–orbit coupling.", "The remaining notes are on the crystal's structure and ground state.", "In our tests on UO₂, CeO₂ and CeF₃, the gap in r²SCAN+U was about 1 to 3 eV too narrow (against the measured gaps in Chen and Kaltsoyannis, J. Phys. Chem. C 126, 11426, 2022; Lukens et al., Chemical Science, 2023; and Itoh et al., Journal of Luminescence, 2009).", "With spin–orbit coupling a gap in r²SCAN+U is usually too narrow, so it needn't be nearer the real one than the gap without.", "r²SCAN+U can choose the wrong magnetic order, or give one to a crystal that really has none."], "caution": "The crystal's structure or ground state is in some doubt; see the notes after the results.", "values": {"mean_charges_e": {"Ce": 2.42, "Pu": 2.52, "O": -1.22}, "mean_basin_volumes_Å3": {"Ce": 14.9, "Pu": 15.3, "O": 12.5}}, "structure": {"cell": {"a": 3.836, "c": 37.72}, "sites": [["Ce", "3a", 0, 0, 0], ["Ce", "6c", 0, 0, 0.2499], ["Pu", "3b", 0, 0, 0.5], ["O", "6c", 0, 0, 0.0626], ["O", "6c", 0, 0, 0.1866], ["O", "6c", 0, 0, 0.3124], ["O", "6c", 0, 0, 0.4377]], "relaxed_in": "r²SCAN+U (U = 1 eV on Ce and 1 eV on Pu)", "starting_structure": "a guess, made by putting other elements into another crystal's structure, and relaxing or resizing it with learned potentials"}, "ground_state": {"method": "r²SCAN+U", "program": "our DFT code", "energy_above_hull_meV_per_atom": 0, "magnetic_order": "ferromagnetic", "kind_of_order_is_decided_in_this_method": false}, "notes_on_the_results": {"notes": ["The remaining notes are on the crystal's structure and ground state.", "The ground state's moments on plutonium are the spins alone, without the orbital moments that spin–orbit coupling brings. The real moments on plutonium, and their order, may be quite different, or they may vanish.", "The magnetic order is undecided, since the lowest states are too close to rank with confidence."]}, "run_times": {"this_property": ["Our DFT code, r²SCAN+U single point with Bader charges (12 atoms, 338 k-points, spin-polarised): 2.7 min on 4 vCPUs (Intel Xeon)."]}}